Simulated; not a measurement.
{"material": "amorphous B₀.₈Dy₀.₂O₁.₅ on 4H-SiC", "family": "amorphous insulators on GaN and silicon carbide", "design": {"channel": "4H-SiC", "host": "B", "guest": "Dy", "share": 0.2, "nitrogen": 0}, "what": "one cell of amorphous B₀.₈Dy₀.₂O₁.₅", "formula": "Dy10B40O75", "method": "Quenched from the melt with the learned potential PET-MAD, which also gave the vibrations, and relaxed with its cell in r²SCAN (our DFT code). The gap with vibrations is from one snapshot, so its difference from the gap at rest is noisy. A gap is at Γ. It passes over one filled level for every 20 anions, and up to as many empty ones that are spread over fewer than ten atoms. The optical permittivity is from r²SCAN in VASP.", "check_against_measurements": {"summary": "Barriers for holes were compared with 18 photoemission values from three groups, mostly of simple oxides on GaN. A change of insulator within one group's values was 0.63 eV off, against 1.03 eV for predicting no change, but among the metal oxides alone it was hardly better than predicting no change. Barriers for electrons failed the same check (1.6 eV off, no better than no change), and oxynitrides, the interface's own dipole and the other properties are unchecked.", "properties": {"barrier for holes": {"bar": "missed, with an error in a change of 0.63 eV, where 0.5 was allowed and predicting no change gives 1.03", "least_change_taken_as_resolved": "0.65 eV"}}, "failed": {"barrier for electrons": "an error in a change of 1.63 eV, against a bar of 0.50 and 1.60 for predicting no change"}}, "known_limit": "Against 12 measured cases on GaN and SiC, ten of this method's conduction edges were within about 0.8 eV, as often high as low. MgO's was about 3 eV too low, and that of an oxide of Al and Ti 1.5 eV too high. So a change in the barrier for electrons between insulators was no better than predicting none. Where our DFT code holds a lanthanide's 4f shell in the core, it uses pslibrary's PAW files with an added f projector. That projector was set by agreement with VASP, so a repeat in VASP isn't wholly independent.", "caveats": ["The learned potential treated Dy as Y. DFT has Dy with its 4f shell in the core, so the edges leave out any 4f levels.", "By our own rule, a cell is partly crystallised if its cations' strongest Bragg peak is over half a perfect crystal's. Glassy ones have 0.15 to 0.4 of it, and some lie between.", "The hybrid's gaps of these glasses can miss those of real films by about 2 eV either way. Silica's is 9.9 eV against a measured 8.9 (Afanas'ev and Stesmans, 2000), and MgO's barriers on GaN are 2.3 eV for holes and 0.1 for electrons, against a measured 1.2 and 2.8 (Supardan and colleagues, 2019)."], "quench_ps": 14.4, "partly_crystallised": false, "density_g_cm3": 3.352, "optical_permittivity_zz": 2.403, "gap_ev": {"r2scan": 5.489, "hse06": 6.543, "dielectric_dependent_pbe0": 8.875, "dielectric_dependent_pbe0_with_vibrations": 8.13}, "cations": {"B": {"anions_around": 3.1, "median_bond_angstrom": 1.374}, "Dy": {"anions_around": 7.1, "median_bond_angstrom": 2.355}}, "largest_force_left_ev_angstrom": 0.073, "structure_from_learned_potential": {"lattice_angstrom": [[11.795, 0.0, 0.0], [0.0, 11.795, 0.0], [0.0, 0.0, 11.795]], "sites_fractional": [["O", 0.9865, 0.7893, 0.0118], ["O", 0.1283, 0.79, 0.3276], ["O", 0.3998, 0.435, 0.7486], ["O", 0.5553, 0.4065, 0.871], ["B", 0.8164, 0.2685, 0.9189], ["O", 0.3628, 0.3725, 0.3413], ["B", 0.4376, 0.0193, 0.0044], ["O", 0.6316, 0.0325, 0.8103], ["B", 0.4681, 0.321, 0.3487], ["O", 0.9914, 0.6458, 0.1509], ["O", 0.547, 0.5858, 0.7514], ["O", 0.2531, 0.4176, 0.1749], ["B", 0.5594, 0.9497, 0.8425], ["O", 0.8614, 0.382, 0.5854], ["B", 0.4698, 0.0946, 0.4874], ["O", 0.8337, 0.0463, 0.7146], ["B", 0.9338, 0.9892, 0.7135], ["B", 0.339, 0.8542, 0.0319], ["B", 0.0994, 0.2696, 0.54], ["B", 0.3294, 0.6447, 0.0828], ["Dy", 0.4071, 0.7268, 0.7459], ["Dy", 0.3628, 0.3547, 0.5725], ["B", 0.0475, 0.6188, 0.5736], ["B", 0.7837, 0.2514, 0.2698], ["O", 0.3427, 0.7593, 0.0959], ["B", 0.2133, 0.5396, 0.4594], ["Dy", 0.6794, 0.0789, 0.0083], ["O", 0.0331, 0.9734, 0.3337], ["B", 0.2283, 0.826, 0.3758], ["O", 0.2737, 0.1265, 0.2448], ["O", 0.5491, 0.6584, 0.2282], ["B", 0.6196, 0.5635, 0.2593], ["O", 0.4242, 0.5763, 0.0792], ["O", 0.0837, 0.1768, 0.9146], ["Dy", 0.6231, 0.7284, 0.4523], ["O", 0.8885, 0.1894, 0.266], ["B", 0.3226, 0.4808, 0.8363], ["B", 0.516, 0.5796, 0.1451], ["O", 0.22, 0.513, 0.3439], ["O", 0.518, 0.8647, 0.7821], ["O", 0.6945, 0.8693, 0.5562], ["O", 0.5854, 0.4271, 0.6646], ["B", 0.0801, 0.0547, 0.8803], ["B", 0.6598, 0.3959, 0.9121], ["O", 0.9676, 0.5455, 0.6159], ["O", 0.7597, 0.8362, 0.3685], ["O", 0.9804, 0.2077, 0.0898], ["O", 0.0032, 0.0638, 0.7757], ["O", 0.3309, 0.2016, 0.7151], ["O", 0.2685, 0.3993, 0.8957], ["O", 0.3124, 0.8548, 0.9201], ["B", 0.2246, 0.9378, 0.6458], ["Dy", 0.668, 0.051, 0.6111], ["O", 0.6694, 0.5544, 0.3582], ["O", 0.8432, 0.1585, 0.8915], ["O", 0.5162, 0.2674, 0.2595], ["O", 0.7954, 0.0139, 0.4583], ["O", 0.8902, 0.3558, 0.9308], ["O", 0.3769, 0.1217, 0.4286], ["Dy", 0.1754, 0.0936, 0.4223], ["O", 0.2638, 0.9333, 0.3601], ["B", 0.077, 0.1975, 0.0279], ["B", 0.357, 0.1121, 0.6526], ["Dy", 0.8459, 0.9795, 0.2718], ["O", 0.1951, 0.0211, 0.8548], ["B", 0.2804, 0.434, 0.2871], ["O", 0.1119, 0.5905, 0.4849], ["O", 0.7809, 0.9872, 0.1081], ["B", 0.8319, 0.2743, 0.6301], ["O", 0.7675, 0.3317, 0.3427], ["O", 0.0651, 0.3726, 0.5897], ["O", 0.9745, 0.8373, 0.2067], ["O", 0.1294, 0.9109, 0.5849], ["O", 0.7339, 0.2317, 0.5918], ["O", 0.1829, 0.2011, 0.0783], ["O", 0.0356, 0.1796, 0.5166], ["Dy", 0.6896, 0.4049, 0.4874], ["O", 0.3724, 0.9551, 0.0847], ["B", 0.986, 0.2031, 0.2062], ["B", 0.8461, 0.4621, 0.9529], ["B", 0.0514, 0.8686, 0.2931], ["B", 0.9832, 0.7567, 0.1213], ["O", 0.4159, 0.1229, 0.9691], ["O", 0.906, 0.5436, 0.0051], ["O", 0.3219, 0.594, 0.8437], ["B", 0.9683, 0.4312, 0.5972], ["B", 0.9928, 0.5534, 0.0809], ["O", 0.7032, 0.2096, 0.1933], ["B", 0.516, 0.4573, 0.7689], ["O", 0.0902, 0.1995, 0.2578], ["O", 0.4525, 0.7305, 0.5576], ["B", 0.2193, 0.898, 0.849], ["O", 0.2899, 0.7518, 0.4401], ["O", 0.5498, 0.0914, 0.1682], ["O", 0.2243, 0.5999, 0.0878], ["B", 0.0453, 0.8373, 0.6244], ["B", 0.191, 0.177, 0.1939], ["O", 0.4673, 0.1025, 0.6086], ["B", 0.0429, 0.87, 0.9499], ["O", 0.213, 0.2663, 0.5105], ["O", 0.5172, 0.3321, 0.4529], ["Dy", 0.2806, 0.2185, 0.8946], ["O", 0.7354, 0.4835, 0.9233], ["O", 0.0257, 0.9841, 0.9635], ["Dy", 0.4251, 0.9994, 0.2888], ["O", 0.5641, 0.0554, 0.4393], ["B", 0.1855, 0.4951, 0.1187], ["O", 0.2636, 0.8704, 0.7311], ["O", 0.1182, 0.8335, 0.8706], ["O", 0.9503, 0.8871, 0.6688], ["B", 0.7546, 0.9069, 0.4629], ["O", 0.2758, 0.0356, 0.6114], ["O", 0.531, 0.9565, 0.9643], ["B", 0.5872, 0.1899, 0.2122], ["B", 0.403, 0.7752, 0.4624], ["O", 0.05, 0.7255, 0.6183], ["O", 0.074, 0.4711, 0.0945], ["O", 0.701, 0.2858, 0.9392], ["B", 0.8872, 0.1405, 0.7788], ["O", 0.6681, 0.5887, 0.5759], ["O", 0.5951, 0.493, 0.1655], ["O", 0.292, 0.5124, 0.5356], ["O", 0.8974, 0.2409, 0.7188], ["O", 0.4709, 0.8323, 0.3871], ["B", 0.6072, 0.5454, 0.6592]]}, "structure_after_r2scan": {"lattice_angstrom": [[12.264, 0.064, 0.017], [0.064, 11.537, 0.15], [0.017, 0.15, 11.407]], "sites_fractional": [["O", 0.9992, 0.767, 0.0219], ["O", 0.134, 0.8051, 0.3242], ["O", 0.4195, 0.4267, 0.7401], ["O", 0.5588, 0.4079, 0.8838], ["B", 0.8102, 0.2577, 0.9272], ["O", 0.3802, 0.3773, 0.333], ["B", 0.4323, 0.0119, 0.9982], ["O", 0.6316, 0.0158, 0.803], ["B", 0.4838, 0.3273, 0.3475], ["O", 0.9833, 0.6348, 0.1791], ["O", 0.5491, 0.5899, 0.752], ["O", 0.2457, 0.4061, 0.1793], ["B", 0.5514, 0.9404, 0.8339], ["O", 0.8634, 0.3923, 0.5874], ["B", 0.4765, 0.108, 0.4901], ["O", 0.8317, 0.039, 0.7087], ["B", 0.9291, 0.9815, 0.7066], ["B", 0.3276, 0.8566, 0.0434], ["B", 0.0972, 0.2798, 0.5454], ["B", 0.3052, 0.6449, 0.0975], ["Dy", 0.4055, 0.7181, 0.7261], ["Dy", 0.3626, 0.349, 0.5618], ["B", 0.0557, 0.623, 0.5593], ["B", 0.794, 0.2488, 0.2874], ["O", 0.3115, 0.7615, 0.1126], ["B", 0.2261, 0.5458, 0.4571], ["Dy", 0.671, 0.0652, 0.9961], ["O", 0.0347, 0.9897, 0.3254], ["B", 0.2321, 0.8414, 0.3673], ["O", 0.2748, 0.1562, 0.2499], ["O", 0.5305, 0.6623, 0.2366], ["B", 0.6094, 0.5688, 0.2535], ["O", 0.3991, 0.5777, 0.0968], ["O", 0.0775, 0.165, 0.9132], ["Dy", 0.6169, 0.7356, 0.4342], ["O", 0.8996, 0.1964, 0.2816], ["B", 0.3336, 0.4709, 0.821], ["B", 0.4934, 0.5837, 0.1537], ["O", 0.2455, 0.526, 0.3377], ["O", 0.5028, 0.8624, 0.7707], ["O", 0.6862, 0.8725, 0.545], ["O", 0.6106, 0.4305, 0.6771], ["B", 0.0741, 0.0422, 0.8776], ["B", 0.6587, 0.3911, 0.9265], ["O", 0.9683, 0.5606, 0.6009], ["O", 0.7521, 0.8445, 0.3518], ["O", 0.984, 0.1852, 0.0988], ["O", 0.9912, 0.0526, 0.778], ["O", 0.3307, 0.1947, 0.7029], ["O", 0.2703, 0.3872, 0.8682], ["O", 0.3062, 0.8645, 0.9275], ["B", 0.2283, 0.9337, 0.6439], ["Dy", 0.6711, 0.0543, 0.6048], ["O", 0.6723, 0.5625, 0.3455], ["O", 0.8351, 0.1472, 0.8938], ["O", 0.5328, 0.2655, 0.2621], ["O", 0.7916, 0.0188, 0.4499], ["O", 0.8808, 0.3446, 0.9471], ["O", 0.3841, 0.1518, 0.4414], ["Dy", 0.1737, 0.1047, 0.4257], ["O", 0.2643, 0.9517, 0.3517], ["B", 0.0741, 0.1871, 0.0294], ["B", 0.3658, 0.1016, 0.6475], ["Dy", 0.846, 0.9873, 0.2577], ["O", 0.1826, 0.0113, 0.8388], ["B", 0.2931, 0.4355, 0.2839], ["O", 0.1207, 0.5812, 0.4755], ["O", 0.7781, 0.9739, 0.0929], ["B", 0.835, 0.2796, 0.6299], ["O", 0.7749, 0.3463, 0.3372], ["O", 0.0595, 0.38, 0.6002], ["O", 0.9737, 0.8376, 0.2146], ["O", 0.1305, 0.9277, 0.5863], ["O", 0.7417, 0.2378, 0.5872], ["O", 0.1763, 0.2075, 0.0746], ["O", 0.0409, 0.1836, 0.5277], ["Dy", 0.6948, 0.416, 0.4872], ["O", 0.3768, 0.9527, 0.0933], ["B", 0.9923, 0.205, 0.2172], ["B", 0.8374, 0.4509, 0.9781], ["B", 0.053, 0.8811, 0.2912], ["B", 0.9846, 0.7462, 0.1379], ["O", 0.4037, 0.115, 0.9567], ["O", 0.8924, 0.5277, 0.0408], ["O", 0.3313, 0.5855, 0.8345], ["B", 0.9664, 0.4418, 0.5965], ["B", 0.9828, 0.5404, 0.1084], ["O", 0.7168, 0.1784, 0.2338], ["B", 0.5282, 0.455, 0.7719], ["O", 0.0939, 0.2206, 0.2644], ["O", 0.4564, 0.7268, 0.5375], ["B", 0.2157, 0.8858, 0.8476], ["O", 0.2949, 0.7633, 0.4303], ["O", 0.56, 0.0939, 0.1612], ["O", 0.2064, 0.5943, 0.0926], ["B", 0.0522, 0.8435, 0.614], ["B", 0.1904, 0.2009, 0.1961], ["O", 0.4762, 0.0922, 0.6144], ["B", 0.0509, 0.8507, 0.9557], ["O", 0.2043, 0.2836, 0.5048], ["O", 0.5273, 0.3471, 0.4548], ["Dy", 0.2671, 0.2055, 0.8831], ["O", 0.732, 0.4771, 0.9459], ["O", 0.0321, 0.9669, 0.9687], ["Dy", 0.4205, 0.0269, 0.2846], ["O", 0.5635, 0.0736, 0.4301], ["B", 0.1739, 0.4866, 0.1286], ["O", 0.26, 0.8548, 0.7283], ["O", 0.124, 0.8145, 0.8746], ["O", 0.9535, 0.8822, 0.6547], ["B", 0.7481, 0.9115, 0.4508], ["O", 0.2929, 0.0213, 0.604], ["O", 0.5229, 0.9492, 0.959], ["B", 0.6027, 0.1803, 0.2245], ["B", 0.4047, 0.7848, 0.4468], ["O", 0.0737, 0.7328, 0.5968], ["O", 0.0661, 0.4596, 0.1129], ["O", 0.6984, 0.2753, 0.9479], ["B", 0.8831, 0.1319, 0.7795], ["O", 0.6665, 0.6, 0.5713], ["O", 0.5764, 0.4992, 0.1612], ["O", 0.2979, 0.5191, 0.5416], ["O", 0.8959, 0.2376, 0.7206], ["O", 0.4666, 0.8535, 0.3742], ["B", 0.6159, 0.5523, 0.663]]}, "run_times": ["r²SCAN and HSE06 on the channel's crystal in our DFT code (8 atoms): 8 s on 16 vCPUs (Intel Xeon).", "melt, quench and vibrations of the glass with PET-MAD, 6 runs (125 atoms): 2,394 to 2,657 s each on 4 vCPUs (AMD EPYC).", "r²SCAN relaxation of the glass in our DFT code, 6 runs (125 atoms): 428 to 557 s each on 16 vCPUs (AMD EPYC, Intel Xeon).", "levels of the glass in our DFT code, once with HSE06 and twice with dielectric-dependent PBE0, 6 runs (125 atoms): 253 to 632 s each on 16 vCPUs (AMD EPYC, Intel Xeon).", "melt and quench of the insulator on the channel with PET-MAD, 10 runs (295 atoms): 1,075 to 2,042 s each on 16 vCPUs (AMD EPYC, Intel Xeon).", "r²SCAN relaxation of the stack in our DFT code, 10 runs (391 atoms): 254 to 559 s each on 16 vCPUs (AMD EPYC, Intel Xeon)."]}